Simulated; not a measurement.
{"formula": "InCrCl6", "space_group": "C2", "property": "magnetocrystalline anisotropy and orbital moments", "method": {"name": "r²SCAN with spin–orbit coupling, in the projected form, by second variation", "program": "dft", "known_error": "On insulators with first-row d³ or high-spin d⁵ ions in our tests, it missed the measured anisotropy by up to 0.35 meV per magnetic atom. On eight of those in the DFT code, second variation missed by up to 0.13 meV, which was half of that crystal's measured value, and gave the wrong sign for one with a tiny anisotropy. r²SCAN has no unique form for spins that can tilt. On 60 random magnets with small cells, in the DFT code but with older PAW data and coarser k-meshes, the spin–orbit part in its multicollinear form, which we trust less, differed from the projected form's by a median of 21%, and had the other sign for 6. In the projected form, second variation came within 10% of self-consistent runs for 56 of the 58 of those that had both."}, "notes": ["These values belong to the calculated collinear order, which may well not be the real one, and another order would have others.", "Spin–orbit coupling is added to the collinear state by second variation. In r²SCAN the spin moments within atomic spheres are Cr ±2.69 μB. This calculation leaves out the U, so its moments and gap differ from the ground state's. Without spin–orbit coupling, and on a rough k-mesh, the gap is about 2.9 eV.", "The anisotropy is for 0 K, and includes the dipolar energy. We haven't tested the orbital moments against measurements.", "The remaining notes are on the crystal's structure and ground state.", "In our tests on five chlorides and bromides, the gap in r²SCAN with a U was up to 1.5 eV too narrow.", "r²SCAN+U+rVV10 can choose the wrong magnetic order, or give one to a crystal that really has none."], "caution": "Some of these results are doubtful; see the notes after them.", "structure": {"cell": {"a": 6.217, "b": 10.75, "c": 6.172, "beta": 109.23}, "sites": [["In", "2a", 0, 0, 0], ["Cr", "2a", 0, 0.6671, 0], ["Cl", "4c", 0.2234, 0.8236, 0.2393], ["Cl", "4c", 0.2325, 0.663, 0.7657], ["Cl", "4c", 0.2379, 0.5148, 0.2372]], "relaxed_in": "r²SCAN+U+rVV10 (U = 1 eV on Cr)", "starting_structure": "a calculated one from the Open Quantum Materials Database"}, "values": {"anisotropy_constant_MJ_per_m3": 0.0066, "anisotropy_energy_meV_per_magnetic_atom": 0.008, "easy_axis": "[0.13 0 1]", "hard_axis": "[1 −0.30 0.21]", "direction_is_clear_of_the_known_error": false, "orbital_moments_μB": {"spins along [0.13 0 1]": {"Cr": -0.016}, "spins along [0.99 1 0.20]": {"Cr": -0.016}}}, "ground_state": {"method": "r²SCAN+U+rVV10", "program": "dft", "energy_above_hull_meV_per_atom": 7, "magnetic_order": "antiferromagnetic"}, "notes_on_the_results": {"notes": ["In the calculated order, spins are parallel out to 6.17 Å, and opposed in 2/3 of the Cr–Cr pairs at 6.21 Å and in all at 7.17 Å. The real crystal's pattern can be another.", "The easiest direction comes out as [0.13 0 1]. Spins along [0.99 1 0.20] cost 0.0080 meV per magnetic atom more, and along [1 −0.30 0.21], the hardest, 0.0199. The barrier between the first two is K = 0.0066 MJ/m³. K is less than semilocal functionals usually miss by in an insulator, so which direction is easier isn't settled. The order has less symmetry than the crystal, and this is for the domain whose spins are reversed by the shortest step along [1 −1 0] and kept by that along [110].", "In meV per magnetic atom, the energy along [0.99 1 0.20] less that along [0.13 0 1] is made of +0.0074 from spin–orbit coupling in second variation and +0.0007 from the dipolar fields between the atoms (without a sample's shape). Half the change in each element's spin–orbit energy is In +0.0014, Cr +0.0005, Cl +0.0057. That splits what two elements cause together equally between them, and would add up to the first part if second order were exact.", "Orbital moments are means over a site's atoms, projected on orthogonalised (Löwdin) atomic orbitals, in second variation, and positive where parallel to the atom's spin.", "The dipolar part is summed over the spin density of the run without spin–orbit coupling. It leaves out each atom's field on itself, taking an atom to be all the points that lie nearest to it. With touching spheres as the atoms, it would be +0.0004 meV per magnetic atom, in place of +0.0007.", "In its projected form, r²SCAN sees the spin density only along the direction that is being tested, so a tilt of the spins away from that direction has no exchange field.", "The finest k-mesh has 240 points, with a smearing of 0.05 eV. The directions are compared by their free energies at that smearing. The PAW data and the cutoff, of 528 eV, are the defaults of the DFT code."]}, "run_times": {"this_property": ["r²SCAN single point (16 atoms, 30 k-points, spin-polarised): 65 s on 4 vCPUs (Intel Xeon).", "NumPy and SciPy, dipolar sum over the spin density: 21 s on 4 vCPUs (Intel Xeon).", "r²SCAN single point with force-theorem magnetic anisotropy, continued from the converged state, 2 runs (16 atoms, 30 k-points, spin-polarised): 2.4 min and 9.1 min (240-point k-mesh for the non-self-consistent bands) on 4 vCPUs (Intel Xeon).", "Together these used 51 vCPU-minutes."]}}